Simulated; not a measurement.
{"formula": "LaAlO3", "space_group": "Pm-3m", "property": "quasiparticle band gap", "method": {"name": "G₀W₀ from r²SCAN, without phonons or spin–orbit coupling, but for the values that name the coupling", "program": "dft", "known_error": "In our tests on 25 oxides such as SnO₂, CaO and LaAlO₃, G₀W₀ from r²SCAN missed 12 measured band gaps by 0.4 eV on average, either way, and lay 0.3 above 13 edges of absorption."}, "notes": ["r²SCAN puts the empty f levels of La among the d levels and mixes the two, which GW on fixed orbitals can't undo. Where those states form the conduction bottom, the gap can come out too wide. In our tests on eleven such crystals, a start from HSE06 gave from 0.7 eV less to 0.5 more than one from r²SCAN, and 0.2 less in the median, where in other wide gaps it gives 0.2 to 0.5 more.", "For the gap with spin–orbit coupling, each band edge is moved as the coupling moves it in r²SCAN.", "Excitons absorb light below this gap: by some tens of meV in a covalent semiconductor, by up to several tenths of an eV in an oxide, and by 1 to 4 eV where molecular ions or separate groups, such as NO₂⁻ or VO₄³⁻, hold them.", "The DFT code gives the quasiparticle levels, and our own scripts extrapolate them in plane waves and k-points and interpolate them onto a denser mesh of k-points.", "The remaining notes are on the crystal's structure and ground state.", "A measured crystal that otherwise matches it is reported with a distortion to a lower symmetry, which the calculated one lacks."], "values": {"band_gap_eV": 5.32, "gap_type": "indirect", "valence_top_at": "R", "conduction_bottom_at": "Γ", "least_direct_gap_eV": 5.59, "least_direct_gap_at": "Γ", "numerical_error_eV": 0.06, "quasiparticle_weight_at_valence_top": 0.78, "quasiparticle_weight_at_conduction_bottom": 0.84, "gap_between_the_same_states_in_r²SCAN_eV": 4.02, "gap_between_the_same_states_with_bare_exchange_eV": 13.3, "band_gap_with_spin_orbit_eV": 5.31, "least_direct_gap_with_spin_orbit_eV": 5.54}, "measured": ["The measured band gap is 5.6 eV, an indirect gap, at room temperature, from Tauc plots, on a single crystal, for the crystal whose published structure has space group R-3c (Nepomniashchaia et al., Optical Materials Express, 2022).", "A measured gap includes the effects of vibrations and of spin–orbit coupling, which usually narrow it, and an optical one is lower again by the exciton's binding. Where the gap is indirect, a value that isn't said to be direct or indirect may be the lowest direct gap.", "Measured on LaAlO3 (perovskite, R-3c): band gap 5.6 eV.", "Measured on LaAlO3 (R-3c): band gap 5.6 eV (single crystal, optical measurement).", "Measured on LaAlO3 (perovskite): band gap 5.6 eV (d-state bandgap).", "Measured on LaAlO3 (amorphous): band gap 5.6 eV."], "structure": {"cell": {"a": 3.787}, "sites": [["La", "1a", 0, 0, 0], ["Al", "1b", 0.5, 0.5, 0.5], ["O", "3c", 0, 0.5, 0.5]], "relaxed_in": "r²SCAN", "starting_structure": "a calculated one from the Materials Project"}, "ground_state": {"method": "r²SCAN", "program": "dft", "energy_above_hull_meV_per_atom": 0, "band_gap_eV": 4.02, "magnetic_order": "none"}, "notes_on_the_results": {"notes": ["On 128 k-points, with the screening and the empty bands cut off at 100 eV, G₀W₀'s gap is an unconverged 4.77 eV. Extrapolating the mesh, from 64 and 128 points, changes that by 0.00 eV. Extrapolating the basis, by runs with harder PAW files and cutoffs of up to 600 eV on a coarser mesh, changes it by +0.54 eV. The numerical error is about ±0.06 eV, mostly from the basis.", "Spin–orbit coupling changes r²SCAN's gap by under 0.02 eV."]}, "run_times": {"this_property": ["G₀W₀@r²SCAN quasiparticle energies with their ground state, 6 runs (5 atoms): from 4 s (2×2×2 k-mesh, 139 bands, 100 eV screening cutoff) to 15 min (2×2×2 k-mesh, 1,833 bands, 600 eV screening cutoff) on 4 vCPUs (Intel Xeon), summing to 20 min.", "r²SCAN single point with band energies (5 atoms, 256 k-points, bands at 10 k-points): 3 s on 4 vCPUs (Intel Xeon).", "r²SCAN+SOC single point with band energies (5 atoms, 256 k-points, with a search for the band edges): 16 s on 4 vCPUs (Intel Xeon).", "Together these used 81 vCPU-minutes."]}}